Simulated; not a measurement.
{"formula": "Hf0.619Mo0.381S2", "space_group": "P-3m1", "property": "random alloy", "of": {"alloy": "Hf1-xMoxS2", "x": 0.381}, "method": {"name": "r²SCAN+rVV10 on a special quasirandom cell of 63 atoms, at 0 K and without the entropy of mixing; the gap is HSE06's without spin–orbit coupling, from that cell's highest filled level to its lowest empty one", "program": "The DFT code, and icet 4.0 for the arrangement", "known_error": "In our one test on a magnet of a 4d or 5d metal HSE06's gap was about 2 eV wider than the measured one, and in 44 magnetic insulators of 3d metals it missed by 0.7 eV on average."}, "notes": ["The gap is that of one small arrangement, whose outermost levels may lie on a few atoms, so it can differ in a larger cell.", "Without a U, r²SCAN's gap in a compound with moments on an open d shell can be several times too narrow, or missing.", "HSE06 can hold up the moments of an open d shell, and open a false gap in a compound that is really a metal, or make a real gap far too wide.", "The distances are means over each shared site's 6 nearest atoms.", "The formation energy is relative to hcp Hf, bcc Mo and orthorhombic S₈."], "caution": "Some of these results are doubtful; see the notes after them.", "values": {"band_gap_eV": 0.29, "mixing_energy_meV_per_atom": 34.9, "interaction_parameter_eV_per_shared_site": 0.444, "formation_energy_eV_per_atom": -1.349, "net_spin_moment_μB_per_atom": 0.1, "mean_sizes_of_spin_moments_in_atomic_spheres_μB": {"Mo": 0.5}, "density_g_per_cm3": 5.6, "volume_Å3_per_atom": 20.86, "volume_above_vegards_law_percent": 1.3, "mean_nearest_neighbour_distances_Å": {"Hf–S": 2.53, "Mo–S": 2.47}}, "structure": {"cell": {"a": 3.509, "c": 5.872}, "sites": [[{"Hf": 0.619, "Mo": 0.381}, "1a", 0, 0, 0], ["S", "2d", "1/3", "2/3", 0.2494]], "relaxed_in": "r²SCAN+rVV10", "starting_structure": "one between the relaxed HfS2 and MoS2, both begun in the structure of HfS2, which is a calculated one from the Materials Project"}, "ground_state": {"method": "r²SCAN+rVV10", "program": "dft", "energy_above_hull_meV_per_atom": 146}, "notes_on_the_results": {"notes": ["Those differ slightly, which adds to the error of any difference between the runs, and can by itself fail a check.", "By a learned potential, MoS2 would distort in this structure and gain 77 meV per atom. Its energy and volume leave that out, while the alloy's cell was free to distort, so the mixing energy may be too low, and the departure from Vegard's law may be the distortion's.", "Among measured and predicted phases the hull is of HfS2 (P-3m1) and MoS2 (P6_3/mmc), and lies 111 meV per atom below the end members in this structure, from which the mixing energy is taken.", "The mixing energy takes the end members on the cell's own k-points, and would be 34.8 meV per atom with them on their usual meshes. In our tests on small cells of metals, the k-points left errors of up to 4 meV per atom in the mixing energy.", "Neither end member was found to have moments, and the cell was started with parallel spins on Mo. Another cell, which was started without spin, gave a mixing energy of 48.4 meV per atom, at x = 0.381. No other start was tried, so a lower state may exist.", "Two Mo atoms in the cell lie only 2.80 Å apart, against 3.45 for the nearest two of Hf, so its values may be those of bonded pairs.", "The structure is the supercell's average, in HfS2's symmetry, and the atoms lie up to 0.42 Å from its sites. A learned potential took the relaxation's first steps, and DFT finished it."]}, "run_times": {"this_property": ["r²SCAN+rVV10 single point, 2 runs (3 atoms): 5 s (144 k-points) and 11 s (196 k-points, spin-polarised) on 4 vCPUs.", "r²SCAN+rVV10 relaxation, 2 runs (3 atoms): 4 s (196 k-points, 6 steps) and 17 s (700 k-points, 5 steps) on 4 vCPUs.", "r²SCAN+rVV10 single point with band energies, 3 runs (3 atoms, 196 k-points): from 5 s (bands at 70 k-points) to 6 s (bands at 119 k-points) on 4 vCPUs (AMD EPYC), summing to 16 s.", "r²SCAN+rVV10+SOC single point with band energies (3 atoms, 144 k-points, bands at 11 k-points): 6 s on 4 vCPUs (AMD EPYC).", "The learned potential PET-MAD, first guess at the structure, which DFT may not use (3 atoms): 14 s on 4 vCPUs (Intel Xeon).", "r²SCAN+rVV10 single point, 10 runs: from 5 s (3 atoms, 726 k-points, light settings) to 25 s (3 atoms, 1,680 k-points) on 4 vCPUs (AMD EPYC), summing to 99 s.", "r²SCAN+rVV10 single point, 4 runs: from 6 s (6 atoms, 432 k-points, spin-polarised, light settings) to 8.3 min (63 atoms, 80 k-points, spin-polarised) on 16 vCPUs (AMD EPYC), summing to 12 min.", "r²SCAN+rVV10 relaxation, 3 runs (3 atoms): from 8 s (288 k-points, 5 steps) to 12 s (972 k-points, 8 steps) on 4 vCPUs (AMD EPYC), summing to 28 s.", "r²SCAN+rVV10 relaxation, 3 runs: from 13 s (3 atoms, 4,356 k-points, 7 steps) to 8.7 min (63 atoms, 36 k-points, spin-polarised, 6 steps) on 16 vCPUs (AMD EPYC), summing to 12 min.", "r²SCAN+rVV10 single point with band energies (3 atoms, 1,029 k-points, bands at 452 k-points): 11 s on 4 vCPUs (AMD EPYC).", "r²SCAN+rVV10 single point with band energies, 2 runs (63 atoms, 80 k-points, spin-polarised): 13 min (bands at 60 k-points) and 16 min (bands at 126 k-points) on 16 vCPUs (AMD EPYC).", "The learned potential PET-OMat, relaxations of the shaken end members, with the choice of their supercell (63 atoms): 56 s on 4 vCPUs (AMD EPYC).", "icet and the learned potential PET-OMat, search for a special quasirandom structure, and its relaxation to start DFT from (63 atoms): 54 s on 4 vCPUs (AMD EPYC).", "r²SCAN+rVV10 relaxation, unconverged, 3 runs (63 atoms, 36 k-points): from 6.6 min (6 steps) to 12 min (spin-polarised, 7 steps) on 16 vCPUs (AMD EPYC), summing to 30 min.", "HSE06 single point with band energies, 3 runs (63 atoms, 4 k-points, spin-polarised): from 5.4 min (bands at 3 k-points) to 9.9 min (bands at 7 k-points) on 32 vCPUs (AMD EPYC), summing to 21 min.", "PBEsol+U single point, 6 runs (63 atoms, 4 k-points, spin-polarised): 29 to 59 s each on 16 vCPUs (AMD EPYC), summing to 3.7 min.", "PBEsol+U search for the lowest filling of the orbitals (63 atoms, 4 k-points, spin-polarised, light settings): 11 min on 16 vCPUs (AMD EPYC).", "PBEsol+U single point, 2 runs (63 atoms, 4 k-points, spin-polarised): 2.5 to 2.7 min each on 16 vCPUs (AMD EPYC).", "Together these used 39 vCPU-hours.", "Of these, the runs added for a random alloy's supercell (methods run: r²SCAN+rVV10, a learned potential, HSE06, PBEsol+U) used 39 vCPU-hours.", "A calculation may also rest on runs that weren't added for it.", "Its runs, timed or not, include those on its pure end members."]}}